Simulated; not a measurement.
{"formula": "KTlSc2S4", "space_group": "P-6m2", "property": "relaxed structure and formation energy", "method": {"name": "r²SCAN", "program": "our DFT code", "known_error": "On compounds other than oxides and halides in our tests, it missed measured formation enthalpies by 0.06 eV per atom and volumes by 1.6% on average. Its competing phases and elements may have used any of our builds. Put on one zero, their energies agreed within 0.13 meV per atom in nine of ten, but about one magnetic run in fifty ended in another state."}, "notes": ["A learned potential took the relaxation's first steps, and DFT finished it. No distortion of lower symmetry was looked for, except any that an order of spins or orbitals brings, so the crystal may be unstable against one.", "The values with spin–orbit coupling rest on a further run, with no atom moved. All the others leave it out. In our tests on six compounds, our DFT code and VASP differed by 0.01 eV per atom on average in the coupling's effect on the formation energy.", "The hull is built from a list of measured and predicted phases of these elements, in the same method. Most of those were relaxed by a learned potential and then loosely by DFT, which in a few left the potential's cell as it was.", "In our tests the cohesive energies of 22 transition metals missed by 0.4 eV per atom on average, and a compound carries its elements' errors in proportion.", "Without spin–orbit coupling, which lowers free atoms of Tl, Pb, Bi and Po, the cohesive energy is too high.", "A label such as S1 counts that element's sites, in the structure's order.", "Our list of phases has no other structure of this formula, so none was compared.", "The gap in r²SCAN is typically 20 to 30% too narrow, by our tests.", "With spin–orbit coupling a gap in r²SCAN is usually too narrow, so it needn't be nearer the real one than the gap without."], "structure": {"cell": {"a": 3.804, "c": 14.75}, "sites": [["K", "1a", 0, 0, 0], ["Tl", "1d", "1/3", "2/3", 0.5], ["Sc", "2i", "2/3", "1/3", 0.2473], ["S", "2g", 0, 0, 0.3426], ["S", "2h", "1/3", "2/3", 0.1517]], "relaxed_in": "r²SCAN", "before_relaxation": {"source": "a calculated one from the Open Quantum Materials Database", "space_group": "P-6m2", "cell": {"a": 3.812, "c": 14.753}, "sites": [["K", "1a", 0, 0, 0], ["Tl", "1d", "1/3", "2/3", 0.5], ["Sc", "2i", "2/3", "1/3", 0.2478], ["S", "2g", 0, 0, 0.343], ["S", "2h", "1/3", "2/3", 0.152]]}}, "values": {"formation_energy_eV_per_atom": -1.812, "energy_above_hull_meV_per_atom": 2, "cohesive_energy_eV_per_atom": 4.66, "band_gap_eV": 1.74, "gap_is_direct": false, "least_direct_gap_eV": 2.48, "density_g_per_cm3": 4.15, "volume_Å3_per_atom": 23.1, "magnetic_order": "none", "formation_energy_with_spin_orbit_eV_per_atom": -1.793, "band_gap_with_spin_orbit_eV": 1.58, "least_direct_gap_with_spin_orbit_eV": 2.46, "dimensions_of_bonding": 3, "is_polar": false, "nearest_neighbours_Å": {"Sc–S": 2.61, "K–S": 3.14, "Tl–S": 3.2}, "neighbours": {"K": "6 S at 3.14 Å [KS₆ trigonal prism]", "Tl": "6 S at 3.20 Å [TlS₆ trigonal prism]", "Sc": "6 S at 2.61 Å [ScS₆ octahedron, angles 86 to 94°]", "S1": "3 Sc at 2.61 Å and 3 Tl at 3.20 Å", "S2": "3 Sc at 2.61 Å and 3 K at 3.14 Å"}, "shortest_distances_of_other_pairs_Å": {"K–K": 3.8, "Tl–Tl": 3.8, "Sc–Sc": 3.8}, "lowest_mixture_of_other_formulas": [{"formula": "KScS2", "space_group": "R-3m", "share_of_atoms": 0.5, "formation_energy_eV_per_atom": -2.033}, {"formula": "TlScS2", "space_group": "P6_3/mmc", "share_of_atoms": 0.5, "formation_energy_eV_per_atom": -1.594, "structure_is_from": "the Materials Project"}], "energy_above_that_mixture_meV_per_atom": 2}, "notes_on_the_results": {"notes": ["Through its 6 S, Tl shares edges with 6 Tl and 6 Sc, and corners with 6 Sc. Through its 6 S, Sc shares edges with 3 Tl and 6 Sc, and corners with 3 Tl. That count leaves out K.", "The formation energy is relative to bcc K, hcp Tl, hcp Sc (ferromagnetic in r²SCAN, unlike the real metal; the moments lower that metal by about 40 meV per Sc atom) and orthorhombic S₈.", "No moments survive from a start with parallel spins.", "The band gap is indirect, from a point near k = (0.04, 0, 0.5) to M. The least direct gap lies at A. Here k is in the reciprocal axes of the conventional cell."]}, "run_times": {"relaxation_and_ground_state": ["The learned potential PET-MAD, first guess at the structure, which DFT may not use (8 atoms): 16 s on 4 vCPUs (AMD EPYC).", "Our DFT code, r²SCAN single point, 2 runs (8 atoms): 8 s (72 k-points, spin-polarised) and 12 s (50 k-points) on 4 vCPUs.", "Our DFT code, r²SCAN relaxation, 2 runs (8 atoms): 8 s (72 k-points, 5 steps) and 35 s (300 k-points, 4 steps) on 4 vCPUs.", "Our DFT code, r²SCAN single point with band energies, 3 runs (8 atoms, 72 k-points): from 5 s (bands at 14 k-points) to 26 s (bands at 40 k-points) on 4 vCPUs, summing to 40 s.", "Our DFT code, r²SCAN+SOC single point with band energies (8 atoms, 50 k-points, bands at 10 k-points): 10 s on 4 vCPUs (AMD EPYC).", "Our DFT code, r²SCAN+SOC single point with band energies (8 atoms, 50 k-points, with a search for the band edges over many further k-points): 9 s on 16 vCPUs (Intel Xeon).", "Together these used 11 vCPU-minutes."]}}